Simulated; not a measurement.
{"material": "amorphous SiO₂/largely crystalline HfO₂ with an oxide layer of 75% Zr and 25% Y", "family": "dipole layers between amorphous silica and largely crystalline hafnia", "design": {"dopant": "Y", "codopant": "Zr", "share": 75}, "added_cations_1e14_per_cm2": {"Y": 1.81, "Zr": 5.44}, "method": "Learned potentials made this structure. NEP89 quenched the two films, and PET-MAD relaxed them, and then, with every mass set to 25 u, melted the middle of the stack at 5000 K, held it at 3200 K for 4.5 ps, cooled it to 1400 K in 9 ps and then to 100 K, and relaxed it. r²SCAN at 500 eV (PAW, Γ point, dipole correction) then relaxed it for up to 12 steps, towards 0.12 eV/Å. Atoms tagged 0 stayed where the potentials put them, and those tagged 2 moved as one body. The undoped stacks' and crystalline oxides' values were calculated beforehand in the DFT code, with the same PAW files. A threshold shift is the vacuum step of a blank, which is the same stack with a layer of HfO₂, less this stack's.", "check_against_measurements": "This method missed its check: for six elements, differences between mean shifts were 0.32 V off, where 0.25 was allowed and predicting no change gives 0.44. That supports a large change's direction, and not its size. The other quantities are unchecked. Measured with Y alone, in other stacks: −0.14 V for 0.1 nm of its oxide, and −0.22 V for 0.7 nm (Zheng et al., IEEE Transactions on Electron Devices, 2022). No measured shift was compared for Zr.", "limits": "There is no silicon channel, gate metal or fixed charge, and the layer was put at the interface by hand. The potentials have no explicit long-range electrostatics. PET-MAD's energies favour large dipoles more than r²SCAN's do, so it probably exaggerates differences between layers. The slab's free faces can set its gap. The melt's height is fixed by an assumed volume for each oxide, which the added thickness mostly repeats.", "note": "This is one small glass. Its step scatters from glass to glass by 0.6 to 1.2 V, depending on the layer, so only the mean of many is a prediction. A state's shares are as the DFT code divides it among the atoms, and another division would give other shares.", "zero_of_the_shifts": "The blank only adds HfO₂ to HfO₂, which should shift nothing, yet its vacuum step lies 0.26 ± 0.05 V from that of the stack with no layer, for an unknown cause. So the zero of these shifts is unsure by about that much, and those from the blank were mostly more negative than the measured ones. This layer's mean shift is negative from the blank and positive from the stack with no layer, so the calculation doesn't show which way it moves a threshold.", "threshold_shift_of_all_cells_V": {"mean": -0.12, "standard_error": 0.061, "cells": 127, "mean_from_the_stack_with_no_layer": 0.141}, "r2SCAN": {"vacuum_step_hafnia_less_silica_eV": -1.255, "slab_gap_eV": 3.986, "highest_filled_state_shares": {"Si": 0.0, "O": 0.96, "Hf": 0.04, "Zr": 0.0, "Y": 0.0}, "lowest_empty_state_shares": {"Si": 0.0, "O": 0.31, "Hf": 0.19, "Zr": 0.49, "Y": 0.0}, "threshold_shift_V": -0.118, "largest_force_left_eV_per_angstrom": 0.097, "dopants": {"Y": {"effective_coordination_number": 4.5, "oxygen_bond_angstrom": 2.238, "share_of_its_oxygens_on_Si": 0.18, "share_of_its_oxygens_on_Hf": 0.45}, "Zr": {"effective_coordination_number": 5.4, "oxygen_bond_angstrom": 2.091, "share_of_its_oxygens_on_Si": 0.46, "share_of_its_oxygens_on_Hf": 0.29}}, "Si_O_Si_bridges": 42, "oxygens_on_one_Si": 13, "O_O_bonds": 0}, "structure_from_the_learned_potentials": {"cell_angstrom": [10.5, 10.5, 29.0], "elements": "Si Si Si O Si O Si O O O O Si Si Si Si O O Si O Si Si O O Si O Si O O Si O O Si O Si O Si Si O Si Si Si O O O O O O O O Si O O O O Si O O O O O O O O O O O O O O O O O O Hf Hf O O O O O O O O O Hf O O O O O O O O Hf O O O Hf O Hf O O Hf O Hf Hf Hf O O O Hf O O Hf Hf O O Hf O O Hf Hf O O O Hf Hf O O Hf Hf O Hf O O O O Hf Hf O O Hf O O Zr O O O O Zr O O O Zr O O O O Zr O Zr O Zr Y Y O O", "tags": "10111100011101110101110110100110100001000111000001010100100100000101011121111211211122212221211122121122112222222211222211212111121121211212122111111111111111111111111", "positions_angstrom": [[2.807, 6.163, 11.344], [4.583, 10.281, 6.08], [5.42, 7.306, 11.202], [10.15, 8.979, 10.153], [10.342, 7.044, 17.04], [8.275, 4.045, 10.059], [7.96, 3.932, 8.465], [3.571, 0.845, 5.322], [2.392, 4.998, 7.584], [0.032, 3.081, 17.794], [5.731, 6.976, 9.63], [7.99, 6.87, 12.994], [2.43, 1.911, 5.839], [2.333, 1.299, 11.122], [4.955, 2.541, 10.488], [3.017, 0.625, 9.751], [4.439, 0.126, 7.683], [1.034, 3.87, 12.491], [9.932, 1.533, 7.338], [9.116, 5.052, 11.018], [8.644, 9.621, 13.28], [4.386, 6.177, 11.885], [4.771, 2.489, 8.86], [9.98, 0.019, 10.69], [5.679, 1.155, 10.926], [3.667, 1.329, 8.484], [3.042, 6.117, 9.752], [2.744, 3.464, 5.41], [8.448, 7.494, 6.636], [7.553, 6.92, 14.52], [0.05, 4.303, 11.264], [3.612, 7.319, 6.367], [2.396, 4.803, 12.185], [7.721, 10.218, 5.898], [0.664, 5.128, 5.718], [2.115, 6.365, 8.415], [6.062, 6.389, 8.105], [7.085, 9.988, 13.178], [2.249, 4.91, 5.959], [8.604, 1.15, 8.192], [9.87, 1.815, 5.734], [5.594, 3.768, 11.308], [9.486, 0.045, 12.251], [9.065, 6.517, 10.291], [9.361, 3.34, 5.397], [0.924, 1.578, 5.269], [7.606, 2.42, 8.007], [9.434, 7.773, 7.914], [8.337, 8.736, 5.596], [9.952, 7.55, 9.414], [4.711, 6.505, 7.245], [3.388, 2.627, 11.058], [7.852, 10.403, 7.511], [6.756, 0.586, 16.69], [9.651, 4.77, 6.14], [9.295, 4.494, 7.713], [0.752, 6.646, 9.176], [6.132, 10.405, 5.553], [3.072, 6.178, 5.31], [8.538, 5.409, 12.501], [4.128, 8.732, 5.78], [7.008, 7.414, 7.33], [8.808, 6.131, 5.806], [6.715, 4.896, 8.095], [2.352, 7.602, 7.376], [8.751, 7.435, 17.45], [8.712, 0.802, 5.155], [0.814, 0.888, 10.655], [2.51, 1.845, 7.466], [8.916, 0.78, 9.725], [6.782, 7.205, 11.991], [0.349, 4.17, 13.886], [8.637, 1.594, 23.772], [2.321, 7.131, 19.643], [5.564, 8.003, 18.739], [2.858, 3.822, 17.639], [9.406, 10.148, 17.565], [8.607, 3.345, 21.817], [6.976, 9.513, 18.763], [8.302, 3.629, 15.562], [0.952, 8.58, 23.845], [4.418, 8.66, 20.255], [0.731, 1.761, 15.608], [9.788, 5.074, 20.234], [4.762, 5.083, 22.302], [8.641, 8.587, 23.781], [8.604, 10.334, 21.825], [5.544, 4.484, 14.661], [5.881, 3.336, 22.005], [3.391, 1.587, 23.784], [8.61, 6.845, 21.816], [4.794, 4.754, 20.095], [0.637, 6.839, 22.016], [3.131, 3.67, 19.732], [3.104, 3.544, 14.554], [2.274, 1.774, 19.394], [3.393, 8.578, 23.772], [7.351, 6.836, 23.398], [1.395, 0.04, 17.653], [10.017, 5.091, 22.303], [5.554, 5.162, 17.218], [8.213, 4.8, 18.328], [7.346, 3.34, 23.398], [3.358, 6.816, 21.824], [8.835, 6.717, 19.551], [3.318, 10.463, 19.732], [10.017, 8.586, 22.315], [3.352, 10.34, 21.827], [3.352, 3.327, 21.818], [3.391, 5.074, 23.778], [10.018, 1.588, 22.31], [0.95, 1.589, 23.84], [0.948, 5.089, 23.836], [7.349, 10.338, 23.406], [0.281, 10.152, 15.882], [6.803, 6.599, 19.406], [0.629, 3.338, 22.019], [2.102, 10.334, 23.415], [6.202, 8.584, 23.829], [0.63, 10.336, 22.032], [6.148, 0.978, 18.559], [6.301, 4.307, 18.84], [6.196, 5.087, 23.827], [1.983, 7.424, 11.87], [8.638, 5.095, 23.768], [9.293, 3.28, 19.405], [1.809, 2.038, 17.387], [4.453, 10.179, 18.12], [4.773, 1.402, 20.161], [2.101, 6.83, 23.408], [10.458, 10.147, 19.289], [3.596, 7.392, 18.159], [4.76, 1.588, 22.308], [1.662, 10.035, 14.435], [6.198, 1.593, 23.831], [3.419, 1.621, 16.181], [9.61, 8.542, 20.12], [4.769, 8.582, 22.305], [7.655, 9.395, 16.735], [5.876, 10.337, 22.021], [0.513, 6.9, 18.53], [2.101, 3.334, 23.406], [5.883, 6.833, 22.007], [1.72, 9.129, 19.834], [4.388, 3.653, 16.211], [7.426, 2.496, 19.264], [2.039, 5.191, 19.99], [8.976, 9.845, 14.911], [0.577, 8.202, 16.215], [10.155, 3.718, 15.686], [4.68, 8.703, 11.706], [4.238, 10.084, 14.301], [5.328, 2.746, 17.846], [2.838, 1.431, 14.188], [1.562, 2.308, 12.545], [10.022, 1.45, 20.077], [4.712, 1.978, 13.39], [9.048, 8.109, 12.848], [4.516, 4.031, 13.028], [2.972, 0.273, 12.267], [5.334, 0.109, 12.546], [3.27, 7.617, 14.627], [2.807, 8.733, 13.174], [7.407, 5.523, 16.037], [3.92, 8.926, 16.165], [10.16, 5.659, 16.248], [5.959, 8.196, 16.708]]}, "structure_after_r2SCAN": {"cell_angstrom": [10.5, 10.5, 29.0], "elements": "Si Si Si O Si O Si O O O O Si Si Si Si O O Si O Si Si O O Si O Si O O Si O O Si O Si O Si Si O Si Si Si O O O O O O O O Si O O O O Si O O O O O O O O O O O O O O O O O O Hf Hf O O O O O O O O O Hf O O O O O O O O Hf O O O Hf O Hf O O Hf O Hf Hf Hf O O O Hf O O Hf Hf O O Hf O O Hf Hf O O O Hf Hf O O Hf Hf O Hf O O O O Hf Hf O O Hf O O Zr O O O O Zr O O O Zr O O O O Zr O Zr O Zr Y Y O O", "tags": "10111100011101110101110110100110100001000111000001010100100100000101011121111211211122212221211122121122112222222211222211212111121121211212122111111111111111111111111", "positions_angstrom": [[2.817, 6.085, 11.304], [4.583, 10.281, 6.08], [5.437, 7.235, 11.201], [10.158, 8.952, 10.137], [10.359, 6.796, 16.9], [8.266, 4.012, 10.061], [7.96, 3.932, 8.465], [3.571, 0.845, 5.322], [2.392, 4.998, 7.584], [0.042, 2.814, 17.654], [5.761, 6.944, 9.635], [8.037, 6.82, 12.981], [2.43, 1.911, 5.839], [2.346, 1.254, 11.104], [5.009, 2.481, 10.475], [3.056, 0.601, 9.746], [4.439, 0.126, 7.683], [1.039, 3.794, 12.412], [9.932, 1.533, 7.338], [9.131, 5.017, 10.992], [8.685, 9.55, 13.189], [4.386, 6.109, 11.855], [4.771, 2.489, 8.86], [10.003, -0.003, 10.647], [5.743, 1.101, 10.89], [3.667, 1.329, 8.484], [3.07, 6.08, 9.719], [2.744, 3.464, 5.41], [8.448, 7.494, 6.636], [7.667, 6.904, 14.531], [0.077, 4.274, 11.185], [3.612, 7.319, 6.367], [2.404, 4.725, 12.139], [7.721, 10.218, 5.898], [0.664, 5.128, 5.718], [2.115, 6.365, 8.415], [6.062, 6.389, 8.105], [7.125, 9.889, 13.082], [2.249, 4.91, 5.959], [8.604, 1.15, 8.192], [9.87, 1.815, 5.734], [5.633, 3.716, 11.293], [9.548, 0.011, 12.221], [9.059, 6.483, 10.267], [9.361, 3.34, 5.397], [0.924, 1.578, 5.269], [7.606, 2.42, 8.007], [9.434, 7.773, 7.914], [8.337, 8.736, 5.596], [9.951, 7.525, 9.406], [4.711, 6.505, 7.245], [3.458, 2.556, 11.093], [7.852, 10.403, 7.511], [6.772, 0.314, 16.532], [9.651, 4.77, 6.14], [9.295, 4.494, 7.713], [0.754, 6.624, 9.177], [6.132, 10.405, 5.553], [3.072, 6.178, 5.31], [8.586, 5.36, 12.492], [4.128, 8.732, 5.78], [7.008, 7.414, 7.33], [8.808, 6.131, 5.806], [6.715, 4.896, 8.095], [2.352, 7.602, 7.376], [8.782, 7.194, 17.339], [8.712, 0.802, 5.155], [0.844, 0.841, 10.574], [2.51, 1.845, 7.466], [8.919, 0.77, 9.721], [6.767, 7.106, 12.04], [0.344, 4.038, 13.805], [8.679, 1.288, 23.626], [2.386, 6.854, 19.482], [5.603, 7.733, 18.584], [2.86, 3.593, 17.504], [9.42, 9.877, 17.445], [8.649, 3.038, 21.671], [6.992, 9.254, 18.612], [8.307, 3.388, 15.413], [0.995, 8.274, 23.699], [4.429, 8.343, 20.099], [0.807, 1.544, 15.461], [9.843, 4.779, 20.09], [4.804, 4.776, 22.155], [8.683, 8.28, 23.635], [8.646, 10.027, 21.679], [5.552, 4.359, 14.569], [5.924, 3.029, 21.859], [3.434, 1.28, 23.637], [8.652, 6.538, 21.67], [4.871, 4.493, 19.975], [0.679, 6.532, 21.87], [3.232, 3.397, 19.58], [3.096, 3.392, 14.502], [2.357, 1.514, 19.258], [3.435, 8.271, 23.626], [7.393, 6.529, 23.252], [1.406, -0.196, 17.536], [10.059, 4.784, 22.157], [5.625, 4.897, 17.1], [8.271, 4.532, 18.196], [7.388, 3.034, 23.252], [3.4, 6.51, 21.677], [8.878, 6.423, 19.415], [3.355, 10.176, 19.595], [10.059, 8.279, 22.168], [3.394, 10.033, 21.681], [3.395, 3.02, 21.672], [3.433, 4.767, 23.632], [10.06, 1.282, 22.164], [0.992, 1.282, 23.694], [0.99, 4.782, 23.689], [7.391, 10.031, 23.26], [0.318, 9.921, 15.788], [6.846, 6.33, 19.255], [0.672, 3.032, 21.873], [2.144, 10.027, 23.269], [6.244, 8.277, 23.683], [0.673, 10.029, 21.886], [6.173, 0.711, 18.399], [6.365, 4.052, 18.71], [6.238, 4.78, 23.681], [1.966, 7.334, 11.801], [8.68, 4.788, 23.622], [9.329, 2.994, 19.277], [1.828, 1.809, 17.286], [4.474, 9.891, 17.978], [4.834, 1.072, 20.03], [2.143, 6.523, 23.262], [10.477, 9.851, 19.161], [3.635, 7.104, 17.99], [4.803, 1.281, 22.161], [1.736, 9.828, 14.388], [6.241, 1.286, 23.684], [3.454, 1.407, 16.094], [9.657, 8.238, 19.985], [4.811, 8.275, 22.159], [7.685, 9.123, 16.564], [5.918, 10.03, 21.875], [0.568, 6.619, 18.367], [2.143, 3.028, 23.26], [5.925, 6.526, 21.861], [1.755, 8.844, 19.666], [4.412, 3.426, 16.116], [7.471, 2.21, 19.082], [2.128, 4.906, 19.84], [9.016, 9.712, 14.81], [0.578, 7.957, 16.059], [10.158, 3.47, 15.571], [4.696, 8.637, 11.659], [4.28, 9.934, 14.213], [5.288, 2.51, 17.798], [2.822, 1.278, 14.13], [1.563, 2.232, 12.45], [10.071, 1.166, 19.936], [4.734, 1.862, 13.39], [9.086, 8.044, 12.742], [4.502, 3.928, 12.965], [2.969, 0.196, 12.228], [5.374, 0.046, 12.51], [3.344, 7.429, 14.461], [2.864, 8.614, 13.071], [7.45, 5.306, 15.885], [3.963, 8.708, 16.031], [10.122, 5.414, 16.116], [5.986, 7.937, 16.568]]}, "run_times": ["melt and quench of 2 cells with the learned potential PET-MAD, 64 runs (167 atoms): 2,131 to 6,857 s each on 4 vCPUs (AMD EPYC, Intel Xeon).", "r²SCAN relaxation, 127 runs (167 atoms): 118 to 1,053 s each on 16 vCPUs (AMD EPYC, Intel Xeon).", "HSE06 single point, 4 runs (167 atoms): 379 to 1,100 s each on 16 vCPUs (AMD EPYC)."]}